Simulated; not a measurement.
{"series": "4 layers of MoSe₂, stacked as AbA BcB CaC AbA", "what_changes": "the density of added electrons", "about": "These values are gathered from the members' own records, and the series may have further members that aren't given here. A pair of members is compared in the methods that have both. The methods disagree on it if two put it in opposite orders, each by more than any stated margin, and it's otherwise too close to tell if one is within that margin. Signs are counted likewise. A percentage is null where the mean size is within the margin. Agreement between methods doesn't show that they're right.", "quantities": [{"quantity": "the potential's step in the stack, in mV", "methods_and_checks": ["Plane-wave PAW DFT in VASP, for free-standing layers with static nuclei, each in its method's own structure. Each layer's type of structure is assumed, and it may never have been made in that form. A stacking's letters are its planes' sites from the bottom, with capitals for the anions and a space between layers. A step is the electrostatic potential in the vacuum above less that below. With carriers, r²SCAN+rVV10's steps are 38% off those measured in bilayers over one gate, and mostly too high. The atoms are held."], "members": [{"member": "−3×10¹³ electrons/cm²", "r²SCAN+rVV10": -45.2, "rev-vdW-DF2": -57.7, "rev-vdW-DF2 with spin–orbit coupling": -50.9, "LDA": -88.1}, {"member": "−1×10¹³ electrons/cm²", "r²SCAN+rVV10": -95.5, "rev-vdW-DF2": -110.8, "rev-vdW-DF2 with spin–orbit coupling": -110.7, "LDA": -150.7}, {"member": "−0.3×10¹³ electrons/cm²", "r²SCAN+rVV10": -129.9, "rev-vdW-DF2": -146.3, "rev-vdW-DF2 with spin–orbit coupling": -146.5, "LDA": -188.9}, {"member": "0×10¹³ electrons/cm²", "r²SCAN+rVV10": -148.2, "rev-vdW-DF2": -164.9, "rev-vdW-DF2 with spin–orbit coupling": -165.0, "LDA": -208.0}, {"member": "+0.3×10¹³ electrons/cm²", "r²SCAN+rVV10": -124.2, "rev-vdW-DF2": -145.7, "rev-vdW-DF2 with spin–orbit coupling": -145.8, "LDA": -189.4}, {"member": "+1×10¹³ electrons/cm²", "r²SCAN+rVV10": -79.0, "rev-vdW-DF2": -108.0, "rev-vdW-DF2 with spin–orbit coupling": -108.0, "LDA": -151.2}, {"member": "+3×10¹³ electrons/cm²", "r²SCAN+rVV10": -21.6, "rev-vdW-DF2": -42.0, "rev-vdW-DF2 with spin–orbit coupling": -42.0, "LDA": -75.0}], "agreement": {"margin": 0.5, "all methods": {"on_each_member's_sign": {"agree": 7, "disagree": 0}, "on_each_pair's_order": {"agree": 19, "disagree": 0, "too_close_to_tell": 2}}, "rev-vdW-DF2 against r²SCAN+rVV10": {"on_each_member's_sign": {"agree": 7, "disagree": 0}, "on_each_pair's_order": {"agree": 21, "disagree": 0}, "mean_difference": -18.8, "mean_absolute_difference_as_percent_of_the_mean_size": 20.5, "mean_absolute_difference_in_changes_between_members_as_percent_of_their_mean_size": 11.1}, "rev-vdW-DF2 with spin–orbit coupling against r²SCAN+rVV10": {"on_each_member's_sign": {"agree": 7, "disagree": 0}, "on_each_pair's_order": {"agree": 21, "disagree": 0}, "mean_difference": -17.9, "mean_absolute_difference_as_percent_of_the_mean_size": 19.5, "mean_absolute_difference_in_changes_between_members_as_percent_of_their_mean_size": 14.6}, "LDA against r²SCAN+rVV10": {"on_each_member's_sign": {"agree": 7, "disagree": 0}, "on_each_pair's_order": {"agree": 19, "disagree": 0, "too_close_to_tell": 2}, "mean_difference": -58.2, "mean_absolute_difference_as_percent_of_the_mean_size": 63.3, "mean_absolute_difference_in_changes_between_members_as_percent_of_their_mean_size": 19.5}}}]}